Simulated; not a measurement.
{"formula": "Au4Zn3", "space_group": "R-3m", "property": "orbital make-up of the electronic states", "method": {"name": "r²SCAN, with Löwdin's projections of the states", "program": "our DFT code", "known_error": "In our tests on 61 crystals, our DFT code and VASP agreed within 0.05 eV on a centre and 1 point on a share nine times in ten, but another choice of orbitals often changes a share by 10 to 60% of itself, and typically moves a centre by 0.1 eV, or by 0.3 for an early metal's d and 0.7 for a metal's p."}, "notes": ["Our DFT code projects the states on free atoms' orbitals, made orthogonal by Löwdin's method, and our own script averages over energy, so counts and shares are approximate.", "A shell's centre is the mean energy of the middle 80% of its filled states, over all its element's atoms, and its marks are the means around their 10% and 90% points. Its count includes its share of the bonds, so a formally empty shell has one too.", "In our tests against measurement (in arXiv:1505.05245 and arXiv:2007.11150), r²SCAN put the d states of Zn and Cd 1.6 to 3.2 eV too high.", "Energies are from the Fermi level, and states are counted down to −12 eV, or −17 for Zn 3d. A shell may have gaps between its marks, so its centre is a mean and needn't be a level. Weight in a distant band can pull a mark far out, and the centre too.", "Densities of states are of both spins, and are converged to about 5%, except beside narrow peaks and in dips. Those at the Fermi level are averaged over about 0.1 eV, so beside a steep edge they take in its tail.", "These states are calculated without spin–orbit coupling, which would split Au 5d."], "caution": "Some of these results are doubtful; see the notes after them.", "values": {"filled_shells": {"Au 5d": {"electrons_per_atom": 9.8, "centre_eV": -4.73, "lower_mark_eV": -6.7, "upper_mark_eV": -3.3}, "Zn 3d": {"electrons_per_atom": 10.0, "centre_eV": -7.76, "lower_mark_eV": -8.2, "upper_mark_eV": -6.6}}, "states_at_the_fermi_level_per_eV_per_atom": 0.27, "mean_states_per_eV_per_atom_in_ranges_from_the_fermi_level": {"−1.5 to 0 eV": 0.3, "−0.3 to 0 eV": 0.29, "0 to 0.3 eV": 0.27, "0 to 1.5 eV": 0.24}, "shares_at_the_fermi_level_percent": {"Au 5d": 14, "Zn 3d": 1, "the rest": 85}, "states_at_the_fermi_level_per_eV_per_atom_of_its_element": {"Au 5d": 0.067, "Zn 3d": 0.006}}, "structure": {"cell": {"a": 4.385, "c": 21.224}, "sites": [["Au", "6c", 0, 0, 0.1266], ["Au", "6c", 0, 0, 0.3801], ["Zn", "3a", 0, 0, 0], ["Zn", "6c", 0, 0, 0.2488]], "relaxed_in": "r²SCAN", "starting_structure": "a calculated one from the Alexandria database"}, "ground_state": {"method": "r²SCAN", "program": "our DFT code", "energy_above_hull_meV_per_atom": 42, "magnetic_order": "none"}, "notes_on_the_results": {"notes": ["Within 1.5 eV of the Fermi level the density of states, per eV and atom and averaged over about 0.1 eV, is highest (0.32) at the lower end of that range. Within 1.5 eV of the Fermi level it is lowest (0.23) at +0.75 eV.", "The rest of the states lies in shells that aren't named, such as most elements' outer s, or in no orbital, as between the atoms. At the Fermi level it is so large that the named shells are a poor description. Most metals' empty p shells aren't projected on, so their neighbours' counts and shares take in part of that weight.", "The remaining notes are on the crystal's structure and ground state.", "Another structure of this formula, one from Alexandria in space group R-3, lies 27 meV per atom below the crystal."]}, "run_times": {"this_property": ["Our DFT code, r²SCAN single point with density of states (7 atoms, 10×10×10 k-mesh, 18×18×18 k-mesh for the density of states): 37 s on 16 vCPUs (Intel Xeon)."]}}